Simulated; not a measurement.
{"series": "Exchange of dmamp in M(dmamp)2 with HF, in the gas", "what_changes": "the central atom, M", "about": "These values are gathered from the members' own records, and the series may have further members that aren't given here. A pair of members is compared in the methods that have both. The methods disagree on it if two put it in opposite orders, each by more than any stated margin, and it's otherwise too close to tell if one is within that margin. Signs are counted likewise. A percentage is null where the mean size is within the margin. Agreement between methods doesn't show that they're right.", "quantities": [{"quantity": "the reaction's enthalpy at 298 K, in kJ/mol", "methods_and_checks": ["Single points, in Gaussian bases, on PBE0-D3(BJ) structures, with shared vibrational and spin–orbit terms. CCSD(T) is in a triple-zeta basis, with MP2's correction to quadruple zeta. A member may never have been made. The check that follows covers only the members that are marked as within it. On 30 measured exchange enthalpies (nearly all the mean, per ligand, of replacing all of a centre's halides, methyls or hydrides with HF or water), ωB97M-V is off by a mean of 5 kJ/mol (11%), and passes the marks that were set beforehand."], "members": [{"member": "Ni(dmamp)2", "note": "The reaction energy by ωB97M(2) lies 55 kJ/mol outside the range of ωB97M-V, PBE0-D3(BJ) and r²SCAN-D4. Either side may be wrong, as where one determinant describes a species badly. In ωB97M-V the triplet of Ni(dmamp)2 is only 19 kJ/mol higher, which is too little to be sure of its spin. Its own record has more doubts.", "ωB97M-V": 52.9, "PBE0-D3(BJ)": 39.5, "r²SCAN-D4": 59.1, "ωB97M(2)": 114.4}, {"member": "Ge(dmamp)2", "ωB97M-V": -33.2, "PBE0-D3(BJ)": -32.3, "r²SCAN-D4": -36.2, "ωB97M(2)": -31.5}, {"member": "Sn(dmamp)2", "ωB97M-V": -19.1, "PBE0-D3(BJ)": -21.2, "r²SCAN-D4": -24.3, "ωB97M(2)": -16.3}], "agreement": {"margin": 4.0, "all methods": {"on_each_member's_sign": {"agree": 3, "disagree": 0}, "on_each_pair's_order": {"agree": 3, "disagree": 0}}, "PBE0-D3(BJ) against ωB97M-V": {"on_each_member's_sign": {"agree": 3, "disagree": 0}, "on_each_pair's_order": {"agree": 3, "disagree": 0}, "mean_difference": -4.87, "mean_absolute_difference_as_percent_of_the_mean_size": 15.6, "mean_absolute_difference_in_changes_between_members_as_percent_of_their_mean_size": 16.6}, "r²SCAN-D4 against ωB97M-V": {"on_each_member's_sign": {"agree": 3, "disagree": 0}, "on_each_pair's_order": {"agree": 3, "disagree": 0}, "mean_difference": -0.667, "mean_absolute_difference_as_percent_of_the_mean_size": 13.7, "mean_absolute_difference_in_changes_between_members_as_percent_of_their_mean_size": 13.2}, "ωB97M(2) against ωB97M-V": {"on_each_member's_sign": {"agree": 3, "disagree": 0}, "on_each_pair's_order": {"agree": 3, "disagree": 0}, "mean_difference": 22.0, "mean_absolute_difference_as_percent_of_the_mean_size": 62.7, "mean_absolute_difference_in_changes_between_members_as_percent_of_their_mean_size": 69.5}}}, {"quantity": "the saddle point's enthalpy over the separate reactants at 298 K, in kJ/mol", "methods_and_checks": ["Single points, in Gaussian bases, on PBE0-D3(BJ) structures, with shared vibrational and spin–orbit terms. CCSD(T) is in a triple-zeta basis, with MP2's correction to quadruple zeta. A member may never have been made. The check that follows covers only the members that are marked as within it. A check on 9 measured activation energies (of β-hydride elimination from alkyls of B, Al and Ga, and of the decay of SiH4, Si2H6 and GeH4) missed its marks, as only 5 gave a saddle in PBE0. With ωB97M-V added for such saddles, 9 of the same cases give one, and ωB97M-V is off by a mean of 10 kJ/mol (6.3%), and most on Si2H6, whose saddle lies under its products. Its changes between like molecules are 83% off, and too few are clear for a verdict. Any complex of the two reactants isn't calculated here. Where a Lewis acid meets a base such as NH3 or H2O, the barrier from their complex can be higher by 100 kJ/mol or more."], "members": [{"member": "Ni(dmamp)2", "note": "The saddle lies below the separate reactants, which first bind to each other. The saddle is a singlet, and leads to products of that spin or to their complex. Reaching the triplet product needs a change of spin, and a saddle in that spin may lie lower. In enthalpy the saddle lies below the separate products, so parting those takes more than this barrier. The reaction energy by ωB97M(2) lies 55 kJ/mol outside the range of ωB97M-V, PBE0-D3(BJ) and r²SCAN-D4. Either side may be wrong, as where one determinant describes a species badly. In ωB97M-V the triplet of Ni(dmamp)2 is only 19 kJ/mol higher, which is too little to be sure of its spin. In ωB97M-V, the saddle is a mixture of spins (⟨S²⟩ is 0.75, against 0.00 for a pure singlet), and its energy isn't corrected for that. Its own record has more doubts.", "ωB97M-V": -32.1, "PBE0-D3(BJ)": -35.4, "r²SCAN-D4": -27.1, "ωB97M(2)": 11.4}, {"member": "Ge(dmamp)2", "note": "The saddle lies below the separate reactants, which first bind to each other.", "ωB97M-V": -2.7, "PBE0-D3(BJ)": -4.1, "r²SCAN-D4": -10.7, "ωB97M(2)": 5.2}, {"member": "Sn(dmamp)2", "note": "The saddle lies below the separate reactants, which first bind to each other. In enthalpy the saddle lies below the separate products, so parting those takes more than this barrier.", "ωB97M-V": -31.3, "PBE0-D3(BJ)": -33.3, "r²SCAN-D4": -40.6, "ωB97M(2)": -26.4}], "agreement": {"margin": 4.0, "all methods": {"on_each_member's_sign": {"agree": 1, "disagree": 2}, "on_each_pair's_order": {"agree": 1, "disagree": 1, "too_close_to_tell": 1}}, "PBE0-D3(BJ) against ωB97M-V": {"on_each_member's_sign": {"agree": 2, "disagree": 0, "too_close_to_tell": 1}, "on_each_pair's_order": {"agree": 2, "disagree": 0, "too_close_to_tell": 1}, "mean_difference": -2.23, "mean_absolute_difference_as_percent_of_the_mean_size": 10.1, "mean_absolute_difference_in_changes_between_members_as_percent_of_their_mean_size": 6.5}, "r²SCAN-D4 against ωB97M-V": {"on_each_member's_sign": {"agree": 2, "disagree": 0, "too_close_to_tell": 1}, "on_each_pair's_order": {"agree": 2, "disagree": 0, "too_close_to_tell": 1}, "mean_difference": -4.1, "mean_absolute_difference_as_percent_of_the_mean_size": 33.7, "mean_absolute_difference_in_changes_between_members_as_percent_of_their_mean_size": 48.6}, "ωB97M(2) against ωB97M-V": {"on_each_member's_sign": {"agree": 1, "disagree": 1, "too_close_to_tell": 1}, "on_each_pair's_order": {"agree": 1, "disagree": 1, "too_close_to_tell": 1}, "mean_difference": 18.8, "mean_absolute_difference_as_percent_of_the_mean_size": 85.2, "mean_absolute_difference_in_changes_between_members_as_percent_of_their_mean_size": 131.3}}}]}